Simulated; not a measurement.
{"formula": "CdIn2SiAs4", "space_group": "I-42m", "property": "band gap's change with temperature", "method": {"name": "the non-adiabatic theory of Allen, Heine and Cardona, with r²SCAN's electrons and harmonic phonons from displaced atoms in a supercell, and a learned potential's thermal expansion", "program": "VASP 6.6.1, with our DFT code for the Born charges, the electronic permittivity and the expansion's effect on the gap; UPET 0.3.1 for the learned potentials; phonopy 4.13.0 to test the phonons; and our own scripts for the force constants, the longest polar waves, Fröhlich's estimate and the expansion", "known_error": "In our tests on tetrahedral group IV, III–V and II–VI semiconductors, 12 slopes near 300 K were typically 12% off measurement, mostly too gentle, and 15 zero-point shifts 40% off (most against the values in Miglio et al., arXiv:2011.12765), mostly too large in size, but other crystals may err far more: in LiH the method missed nearly all of the gap's measured fall from 0 to 300 K."}, "notes": ["Each shift, and each change of the cell, is from the static crystal, whose atoms are at rest. A band edge's shift is positive upward in energy. The edges' wave vectors are the ground state's, and a real or warm crystal may order its valleys otherwise. Excitons, spin–orbit coupling and the phonons' anharmonicity are left out.", "The thermal expansion is by the quasi-harmonic approximation to first order, in the learned potential PET-OMAD, on a structure that the potential relaxed and DFT didn't. Its strains are put on the cell that is given, and DFT gives their effect on the gap.", "Such potentials' expansions are typically 10 to 20% off measurement, and sometimes far more, and they often err on which axis expands more.", "The phonons were calculated in one supercell, of 64 atoms and with one wave vector for its electrons, and interpolated to a mesh of 16×16×16, with a correction for longer polar waves.", "The interpolation has the atoms' dipoles but not their quadrupoles, which overstates the piezoelectric coupling to sound, and can steepen the gap's fall by a few hundredths of a meV/K.", "The vibrations are calculated without rVV10, in the cell that was relaxed with it.", "Fröhlich's binding, αħω, is what the field of the polar phonons alone would give a carrier at its band edge, and is only for comparison. Its mass is the square of the mean of √m over directions and over the edge's bands, a polar phonon's energy from the edge.", "The gap at 300 K is the ground state's gap plus the shift, so it has that gap's error."], "caution": "The crystal's structure or ground state is in some doubt; see the notes after the results.", "structure": {"cell": {"a": 5.989, "c": 11.529}, "sites": [["Cd", "2a", 0, 0, 0], ["In", "4d", 0, 0.5, 0.25], ["Si", "2b", 0, 0, 0.5], ["As", "8i", 0.2292, 0.2292, 0.3838]], "relaxed_in": "r²SCAN+rVV10", "starting_structure": "a calculated one from the Alexandria database"}, "values": {"slope_at_300_K_meV_per_K": -0.31, "zero_point_shift_meV": -55, "shift_at_300_K_meV": -117, "change_from_0_to_300_K_meV": -62, "band_gap_at_300_K_in_r²SCAN+rVV10_eV": 0.54, "by_vibrations_at_a_fixed_lattice": {"slope_at_300_K_meV_per_K": -0.18, "zero_point_shift_meV": -29, "shift_at_300_K_meV": -68}, "by_thermal_expansion": {"slope_at_300_K_meV_per_K": -0.13, "zero_point_shift_meV": -26, "shift_at_300_K_meV": -50}, "valence_edge_at_a_fixed_lattice": {"at": "Γ", "slope_at_300_K_meV_per_K": 0.11, "zero_point_shift_meV": 18, "shift_at_300_K_meV": 42}, "conduction_edge_at_a_fixed_lattice": {"at": "Γ", "slope_at_300_K_meV_per_K": -0.07, "zero_point_shift_meV": -11, "shift_at_300_K_meV": -26}, "frohlich_coupling": {"hole": 0.24, "electron": 0.082}, "frohlich_binding_meV": {"hole": 7, "electron": 2}, "frohlich_mass_m_e": {"hole": 0.41, "electron": 0.049}, "mean_electronic_permittivity": 11.9, "mean_static_permittivity": 14.7, "mean_polar_phonon_meV": 27, "mean_phonon_meV": 21, "rms_displacement_along_one_axis_pm": {"Si": {"0 K": 4.9, "300 K": 9.1}, "As": {"0 K": 4.2, "300 K": 9.8}, "Cd": {"0 K": 4.6, "300 K": 12.4}, "In": {"0 K": 4.2, "300 K": 10.8}}, "volume_change_in_a_learned_potential_percent": {"0 K": 0.39, "300 K": 0.69}, "axes_change_at_300_K_in_a_learned_potential_percent": {"a": 0.34, "c": 0.0}}, "ground_state": {"method": "r²SCAN+rVV10", "program": "our DFT code", "energy_above_hull_meV_per_atom": 4, "band_gap_eV": 0.66, "magnetic_order": "none"}, "notes_on_the_results": {"notes": ["A second learned potential, PET-MAD, gives its own expansion, likewise of a structure that it relaxed, which moves the gap by −23 meV at 0 K and −43 meV at 300 K, with a slope of −0.113 meV/K.", "Halving that mesh moves the shifts at 0 and 300 K by 5 and 2 meV, and the slope by 0.01 meV/K.", "In VASP's runs for the vibrations, the gap between the wave vectors of the ground state's edges is 0.67 eV before any shift.", "The remaining notes are on the crystal's structure and ground state.", "At its size, the gap in r²SCAN+rVV10 is typically 20 to 40% too narrow, by our tests, and can be under half the real one."]}, "run_times": {"this_property": ["Our DFT code, r²SCAN single point (8 atoms, 200 k-points): 12 s on 4 vCPUs (AMD EPYC).", "Our DFT code, r²SCAN DFPT permittivity and Born charges with their ground state (8 atoms, 200 k-points, further k-points of its own for the field's response): 36 s on 16 vCPUs (AMD EPYC).", "The learned potential PET-OMAD, relaxation, and quasi-harmonic phonons in supercells (8-atom unit cell): 2.0 min on 4 vCPUs (AMD EPYC).", "Our DFT code, r²SCAN+rVV10 single point, 7 runs (8 atoms, 200 k-points): 12 to 14 s each on 4 vCPUs (AMD EPYC), summing to 91 s.", "Our DFT code, r²SCAN+rVV10 single point with band energies, 7 runs (8 atoms, bands at 37 k-points): from 15 s (5×5×5 k-mesh) to 17 s (147 k-points) on 4 vCPUs (AMD EPYC), summing to 1.8 min.", "The learned potential PET-MAD, relaxation, and quasi-harmonic phonons in supercells (8-atom unit cell): 2.9 min on 4 vCPUs (AMD EPYC)."]}}